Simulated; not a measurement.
{"formula": "Na3AlAs2", "space_group": "Ibam", "property": "electric field gradients and quadrupole couplings", "method": {"name": "r²SCAN", "program": "dft", "known_error": "In our tests on 74 crystals, 83 quadrupole couplings of various elements lay typically 10% from the measured ones, and within 25% four times in five, though small ones can be far off."}, "notes": ["The gradients are for atoms at rest. Vzz is the tensor's principal value of largest size. A coupling is the size of eQVzz/h, for the isotope's tabulated quadrupole moment Q (Stone, IAEA, INDC(NDS)-0833, 2021). A site's number counts its element's sites in the structure's order.", "The remaining notes are on the crystal's structure and ground state.", "The gap in r²SCAN is typically 20 to 30% too narrow, by our tests."], "caution": "Some of these results are doubtful; see the notes after them.", "values": {"sites": {"Na1": {"Vzz_1e21_V_per_m2": -0.91, "asymmetry": 0.51, "isotope": "23Na", "quadrupole_coupling_size_MHz": 2.28, "highest_NQR_line_MHz": 1.19}, "Na2": {"Vzz_1e21_V_per_m2": -1.28, "asymmetry": 0.45, "isotope": "23Na", "quadrupole_coupling_size_MHz": 3.22, "highest_NQR_line_MHz": 1.66}, "Al": {"Vzz_1e21_V_per_m2": -0.23, "asymmetry": 0.98, "isotope": "27Al", "quadrupole_coupling_size_MHz": 0.83, "highest_NQR_line_MHz": 0.22}, "As": {"Vzz_1e21_V_per_m2": -8.07, "asymmetry": 0.18, "Vzz_axis": "at 88° to its shortest bond (to Al)", "isotope": "75As", "quadrupole_coupling_size_MHz": 60.7, "highest_NQR_line_MHz": 30.5}}}, "structure": {"cell": {"a": 6.903, "b": 13.597, "c": 6.158}, "sites": [["Na", "4a", 0, 0, 0.25], ["Na", "8j", 0.1899, 0.3114, 0], ["Al", "4b", 0.5, 0, 0.25], ["As", "8j", 0.2018, 0.6037, 0]], "relaxed_in": "r²SCAN", "starting_structure": "a calculated one from the Materials Project"}, "ground_state": {"method": "r²SCAN", "program": "dft", "energy_above_hull_meV_per_atom": 0, "magnetic_order": "none"}, "notes_on_the_results": {"notes": ["By Löwdin's projections, As's p orbital along the axis of Vzz holds 1.63 electrons, and the two across it 1.39 each on average. These counts move charge from anions to cations, so they compare only between sites with like neighbours, and to about 0.03 electron. In our tests such counts followed large changes of a gradient, but not always those of about 10%.", "Where the asymmetry is near 1, Vzz's sign and axis say little."]}, "run_times": {"this_property": ["r²SCAN single point with electric field gradients (12 atoms, 128 k-points): 10 s on 4 vCPUs (AMD EPYC).", "r²SCAN single point (12 atoms, 128 k-points): 13 s on 4 vCPUs (AMD EPYC).", "Together these used 92 vCPU-seconds."]}}